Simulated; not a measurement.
{"material": "amorphous SiO₂/largely crystalline HfO₂ with an oxide layer of Pr, at 10.9×10¹⁴ cations/cm²", "family": "thinner and thicker dipole layers between amorphous silica and largely crystalline hafnia", "design": {"dopant": "Pr", "codopant": null, "share": 50, "cations": 12}, "added_cations_1e14_per_cm2": {"Pr": 10.88}, "method": "Learned potentials made this structure. NEP89 quenched the two films, and PET-MAD relaxed them, and then, with every mass set to 25 u, melted the middle of the stack at 5000 K, held it at 3200 K for 4.5 ps, cooled it to 1400 K in 9 ps and then to 100 K, and relaxed it. r²SCAN in our DFT code at 500 eV (PAW, Γ point, dipole correction) then relaxed it for up to 12 steps, towards 0.12 eV/Å. Atoms tagged 0 stayed where the potentials put them, and those tagged 2 moved as one body. The undoped stacks' and crystalline oxides' values were calculated beforehand in our DFT code, with the same PAW files. A threshold shift is the vacuum step of a blank, which is the same stack with a layer of HfO₂, less this stack's. The learned potential is poor for open 4f shells, so it melted La in place of Pr, and only the DFT relaxation tells the two apart. There Pr is trivalent, with its 4f electrons held in the core, so their levels are left out of the gap. The blank's layer has as many cations as this one. What HSE06 adds to the blank is taken from a blank with eight. No cell was tested for whether bonds still join the silica to the hafnia.", "check_against_measurements": "At this dose the method failed its check. With La, Al and Y, mean shifts from the blank were 0.37 V off, where predicting no shift gives 0.29, though the three came out in the measured order. From the stack with no layer, which wasn't the check's zero, they were 0.20 V off. The measured values were interpolated or scaled from other doses, and the other elements and quantities are unchecked at this one. No measured shift was compared for Pr.", "limits": "There is no silicon channel, gate metal or fixed charge, and the layer was put at the interface by hand. The potentials have no explicit long-range electrostatics. PET-MAD's energies favour large dipoles more than r²SCAN's do, so it probably exaggerates differences between layers. The slab's free faces can set its gap. The melt's height is fixed by an assumed volume for each oxide, which the added thickness mostly repeats.", "note": "This is one small glass. Its step scatters from glass to glass by 0.6 to 1.2 V, depending on the layer, so only the mean of many is a prediction. A state's shares are as our DFT code divides it among the atoms, and another division would give other shares.", "caution": "Some of these results are doubtful; see the notes after them.", "zero_of_the_shifts": "The blank only adds HfO₂ to HfO₂, which should shift nothing, yet its vacuum step lies 0.41 ± 0.05 V from that of the stack with no layer, for an unknown cause. So the zero of these shifts is unsure by about that much, and those from the blank were mostly more negative than the measured ones.", "threshold_shift_of_all_cells_V": {"mean": -0.858, "standard_error": 0.08, "cells": 127, "mean_from_the_stack_with_no_layer": -0.445}, "r2SCAN": {"vacuum_step_hafnia_less_silica_eV": -1.426, "slab_gap_eV": 3.986, "highest_filled_state_shares": {"Si": 0.01, "O": 0.93, "Hf": 0.01, "Pr": 0.05}, "lowest_empty_state_shares": {"Si": 0.0, "O": 0.4, "Hf": 0.6, "Pr": 0.0}, "threshold_shift_V": -0.003, "largest_force_left_eV_per_angstrom": 0.072, "dopants": {"Pr": {"effective_coordination_number": 5.59, "oxygen_bond_angstrom": 2.442, "share_of_its_oxygens_on_Si": 0.48, "share_of_its_oxygens_on_Hf": 0.48}}, "Si_O_Si_bridges": 39, "oxygens_on_one_Si": 18, "O_O_bonds": 0}, "structure_from_the_learned_potentials": {"cell_angstrom": [10.5, 10.5, 31.0], "elements": "Si Si O O O Si O Si Si O O Si O O Si O O O O O O Si O O Si Si Si Si O O O Si O O O O Si O Si O O O O O Si O O O Si O O Si O Si O O Si O O O Si O Si O O O O O Si O Si O O O O Hf O Hf O Hf O O Hf O Hf Hf O O Hf O O O Hf O Hf O Hf O O O Hf O Hf O Hf Hf O Hf O O O O O O O O O O O O Hf O O O O Hf Hf O O Hf O O O Hf Hf Hf O Hf O O Hf O O O O O O Pr Pr Pr O Pr O Pr O O O Pr Pr O O Pr O O O O Pr Pr Pr O O O O Pr", "tags": "011011000100011110110110101111011001110111111100100100111010000011000100212111112222122221121212211111221112212111212121221212121222212221112211111111111111111111111111111111", "positions_angstrom": [[5.265, 9.789, 6.232], [7.568, 5.755, 9.295], [10.282, 8.506, 12.341], [4.364, 3.748, 6.637], [8.587, 5.1, 10.406], [1.423, 4.996, 12.586], [2.082, 4.79, 7.287], [4.171, 7.804, 8.245], [0.012, 1.104, 6.959], [3.263, 9.765, 12.034], [4.382, 6.175, 7.964], [0.307, 8.926, 5.967], [2.952, 1.602, 7.442], [8.003, 3.197, 13.288], [10.486, 8.947, 10.786], [0.359, 1.532, 12.808], [6.63, 2.734, 10.927], [5.263, 8.869, 7.609], [9.625, 2.602, 10.594], [5.816, 8.422, 12.277], [6.665, 4.502, 8.757], [5.613, 5.724, 15.767], [1.792, 2.917, 9.205], [0.81, 10.486, 6.07], [3.368, 10.494, 16.37], [8.231, 9.89, 6.204], [0.349, 7.728, 13.711], [6.437, 7.038, 11.744], [5.52, 5.776, 12.314], [1.495, 8.65, 10.32], [0.596, 0.721, 8.457], [7.15, 2.142, 12.383], [1.58, 3.794, 13.641], [3.448, 6.298, 5.596], [4.139, 8.991, 5.306], [7.867, 7.022, 12.494], [2.926, 9.399, 10.513], [6.074, 1.319, 13.251], [2.056, 1.378, 8.775], [6.602, 6.99, 15.328], [9.42, 8.223, 9.794], [10.243, 0.032, 10.753], [6.629, 6.802, 10.129], [6.338, 4.334, 15.368], [9.906, 4.167, 10.288], [2.892, 5.548, 12.102], [1.498, 8.148, 5.176], [10.365, 4.466, 8.763], [9.819, 1.327, 11.601], [6.758, 9.815, 5.545], [2.825, 8.132, 7.387], [5.817, 3.446, 9.701], [8.307, 6.558, 8.056], [2.994, 7.885, 5.779], [3.946, 8.349, 9.763], [2.822, 0.443, 9.853], [4.317, 4.72, 11.941], [8.932, 0.849, 6.596], [8.294, 0.937, 12.092], [9.318, 9.075, 5.278], [3.603, 5.219, 6.857], [0.397, 2.699, 6.848], [4.455, 2.186, 7.243], [5.073, 0.924, 6.406], [4.577, 4.259, 10.38], [0.564, 4.623, 11.283], [5.297, 2.321, 8.642], [10.45, 8.149, 7.385], [1.056, 3.74, 7.957], [4.237, 3.398, 12.825], [9.045, 8.014, 8.215], [8.076, 9.159, 7.637], [2.065, 5.744, 25.764], [4.22, 2.655, 19.527], [9.061, 5.744, 25.761], [6.034, 8.35, 20.547], [6.938, 10.256, 20.006], [4.037, 3.171, 21.457], [7.842, 7.403, 20.839], [7.276, 0.71, 21.748], [9.054, 2.935, 25.82], [2.06, 0.494, 25.77], [0.312, 1.786, 25.398], [0.316, 0.532, 23.815], [7.188, 5.604, 21.619], [9.068, 9.623, 24.301], [9.066, 0.495, 25.772], [0.311, 3.258, 24.012], [3.813, 7.034, 25.396], [5.408, 8.231, 18.709], [5.592, 4.249, 22.237], [5.563, 8.184, 25.824], [5.512, 0.99, 18.9], [5.558, 0.493, 25.757], [0.584, 1.125, 21.671], [7.321, 0.527, 23.814], [2.064, 4.371, 24.293], [9.054, 4.771, 22.137], [2.335, 4.424, 22.154], [6.558, 2.713, 18.344], [5.179, 4.335, 18.609], [4.034, 5.078, 20.236], [9.058, 4.369, 24.295], [7.299, 5.78, 23.814], [0.392, 4.859, 21.296], [3.498, 6.357, 21.67], [8.593, 0.82, 15.575], [5.556, 4.374, 24.297], [2.065, 2.936, 25.821], [9.493, 2.251, 18.071], [2.063, 8.186, 25.822], [0.276, 0.199, 20.044], [1.829, 9.795, 22.166], [9.897, 5.036, 19.508], [7.318, 8.504, 24.012], [5.344, 1.526, 21.486], [5.558, 5.742, 25.775], [9.05, 10.093, 22.171], [3.801, 0.525, 23.809], [0.4, 2.94, 20.724], [5.564, 9.615, 24.293], [5.556, 2.934, 25.821], [9.778, 4.795, 15.737], [3.814, 8.5, 24.004], [3.704, 8.242, 20.878], [3.808, 1.784, 25.39], [3.711, 10.358, 21.574], [3.81, 3.248, 23.996], [5.532, 6.788, 21.765], [7.312, 7.033, 25.398], [0.316, 8.504, 24.002], [0.318, 5.781, 23.809], [7.306, 3.254, 24.002], [8.651, 3.345, 19.436], [0.316, 7.038, 25.392], [2.065, 9.622, 24.295], [3.817, 5.777, 23.812], [6.264, 8.55, 16.868], [2.581, 1.665, 21.567], [4.008, 8.977, 16.515], [7.309, 1.788, 25.392], [9.068, 8.184, 25.824], [5.604, 5.91, 17.397], [0.508, 6.126, 13.325], [8.157, 8.321, 17.339], [1.469, 6.619, 21.053], [1.987, 10.42, 17.235], [8.232, 5.421, 14.124], [9.818, 6.583, 17.431], [2.264, 4.927, 15.834], [1.775, 8.212, 14.201], [10.134, 2.521, 15.056], [1.454, 2.71, 16.339], [7.816, 9.262, 13.583], [7.048, 4.715, 19.838], [5.623, 9.628, 22.176], [8.324, 2.144, 20.968], [10.274, 8.418, 20.969], [2.092, 2.118, 18.337], [3.356, 0.366, 14.791], [4.183, 6.081, 15.089], [9.117, 10.404, 17.842], [6.161, 9.6, 15.051], [4.29, 1.136, 17.137], [9.578, 7.805, 14.713], [3.856, 0.006, 19.604], [6.367, 1.639, 15.562], [4.054, 8.44, 13.952], [2.616, 8.272, 18.452], [3.616, 4.003, 17.444], [1.61, 6.576, 17.3], [0.11, 8.373, 18.763], [6.632, 0.048, 17.47], [2.883, 1.592, 12.893]]}, "structure_after_r2SCAN": {"cell_angstrom": [10.5, 10.5, 31.0], "elements": "Si Si O O O Si O Si Si O O Si O O Si O O O O O O Si O O Si Si Si Si O O O Si O O O O Si O Si O O O O O Si O O O Si O O Si O Si O O Si O O O Si O Si O O O O O Si O Si O O O O Hf O Hf O Hf O O Hf O Hf Hf O O Hf O O O Hf O Hf O Hf O O O Hf O Hf O Hf Hf O Hf O O O O O O O O O O O O Hf O O O O Hf Hf O O Hf O O O Hf Hf Hf O Hf O O Hf O O O O O O Pr Pr Pr O Pr O Pr O O O Pr Pr O O Pr O O O O Pr Pr Pr O O O O Pr", "tags": "011011000100011110110110101111011001110111111100100100111010000011000100212111112222122221121212211111221112212111212121221212121222212221112211111111111111111111111111111111", "positions_angstrom": [[5.265, 9.789, 6.232], [7.52, 5.786, 9.279], [10.136, 8.559, 12.342], [4.364, 3.748, 6.637], [8.527, 5.14, 10.395], [1.393, 5.114, 12.517], [2.082, 4.79, 7.287], [4.171, 7.804, 8.245], [0.012, 1.104, 6.959], [3.144, 9.777, 12.017], [4.382, 6.175, 7.964], [0.307, 8.926, 5.967], [2.952, 1.602, 7.442], [7.839, 3.2, 13.268], [10.418, 8.964, 10.796], [0.223, 1.554, 12.784], [6.588, 2.765, 10.893], [5.263, 8.869, 7.609], [9.612, 2.664, 10.591], [5.628, 8.425, 12.193], [6.665, 4.502, 8.757], [5.196, 5.745, 15.589], [1.797, 2.917, 9.207], [0.81, 10.486, 6.07], [3.009, 10.554, 16.16], [8.231, 9.89, 6.204], [0.208, 7.838, 13.745], [6.324, 7.077, 11.681], [5.508, 5.734, 12.255], [1.428, 8.64, 10.334], [0.596, 0.721, 8.457], [7.054, 2.126, 12.322], [1.484, 3.837, 13.489], [3.448, 6.298, 5.596], [4.139, 8.991, 5.306], [7.745, 7.113, 12.441], [2.862, 9.388, 10.499], [6.003, 1.236, 13.14], [2.056, 1.378, 8.775], [6.207, 7.004, 15.173], [9.379, 8.231, 9.792], [10.209, 0.058, 10.703], [6.547, 6.841, 10.064], [5.955, 4.359, 15.231], [9.858, 4.235, 10.274], [2.866, 5.599, 11.977], [1.498, 8.148, 5.176], [10.365, 4.466, 8.763], [9.741, 1.343, 11.535], [6.758, 9.815, 5.545], [2.825, 8.132, 7.387], [5.782, 3.474, 9.673], [8.307, 6.558, 8.056], [2.994, 7.885, 5.779], [3.895, 8.357, 9.75], [2.796, 0.441, 9.858], [4.26, 4.721, 11.86], [8.932, 0.849, 6.596], [8.215, 0.95, 12.003], [9.318, 9.075, 5.278], [3.603, 5.219, 6.857], [0.397, 2.699, 6.848], [4.455, 2.186, 7.243], [5.073, 0.924, 6.406], [4.527, 4.297, 10.29], [0.469, 4.824, 11.246], [5.297, 2.321, 8.642], [10.45, 8.149, 7.385], [1.056, 3.74, 7.957], [4.151, 3.37, 12.69], [9.045, 8.014, 8.215], [8.076, 9.159, 7.637], [1.425, 5.883, 25.548], [3.848, 2.747, 19.4], [8.42, 5.883, 25.545], [5.462, 8.47, 20.372], [6.329, 10.362, 19.868], [3.438, 3.27, 21.279], [7.283, 7.543, 20.697], [6.636, 0.861, 21.566], [8.414, 3.073, 25.604], [1.419, 0.632, 25.554], [-0.328, 1.924, 25.182], [-0.325, 0.671, 23.599], [6.59, 5.728, 21.403], [8.427, 9.762, 24.085], [8.425, 0.634, 25.556], [-0.329, 3.397, 23.796], [3.172, 7.172, 25.18], [4.924, 8.315, 18.521], [4.96, 4.402, 22.025], [4.922, 8.322, 25.608], [5.108, 1.082, 18.651], [4.918, 0.632, 25.541], [-0.09, 1.209, 21.424], [6.68, 0.665, 23.598], [1.423, 4.51, 24.077], [8.438, 4.903, 21.93], [1.701, 4.534, 21.925], [6.082, 2.82, 18.092], [4.706, 4.441, 18.45], [3.417, 5.196, 19.996], [8.418, 4.508, 24.079], [6.658, 5.919, 23.598], [-0.233, 4.978, 21.067], [2.884, 6.471, 21.424], [8.323, 0.711, 15.293], [4.915, 4.512, 24.081], [1.425, 3.075, 25.605], [8.886, 2.312, 17.799], [1.422, 8.325, 25.606], [-0.403, 0.311, 19.783], [1.184, 9.93, 21.927], [9.35, 5.172, 19.252], [6.677, 8.643, 23.796], [4.686, 1.644, 21.506], [4.918, 5.88, 25.559], [8.467, 10.271, 21.954], [3.16, 0.663, 23.593], [-0.35, 3.038, 20.517], [4.923, 9.754, 24.077], [4.915, 3.073, 25.605], [9.466, 4.83, 15.52], [3.174, 8.639, 23.788], [3.078, 8.357, 20.611], [3.167, 1.923, 25.174], [3.094, 10.492, 21.335], [3.17, 3.387, 23.78], [4.918, 6.899, 21.534], [6.672, 7.172, 25.182], [-0.325, 8.643, 23.786], [-0.323, 5.92, 23.593], [6.665, 3.393, 23.786], [8.128, 3.421, 19.183], [-0.325, 7.176, 25.176], [1.424, 9.761, 24.079], [3.177, 5.916, 23.597], [5.89, 8.57, 16.728], [1.927, 1.787, 21.207], [3.641, 9.046, 16.333], [6.668, 1.926, 25.176], [8.428, 8.322, 25.608], [5.129, 5.986, 17.21], [0.638, 6.27, 13.379], [7.759, 8.328, 17.208], [0.817, 6.76, 20.894], [1.622, 10.507, 17.017], [7.816, 5.453, 14.039], [9.47, 6.656, 17.18], [1.842, 4.936, 15.684], [1.532, 8.514, 14.276], [9.789, 2.541, 14.872], [1.061, 2.74, 16.184], [7.582, 9.371, 13.51], [6.52, 4.841, 19.63], [4.977, 9.728, 21.98], [7.599, 2.292, 20.727], [9.693, 8.549, 20.697], [1.807, 2.141, 18.168], [3.136, 0.475, 14.614], [3.784, 6.084, 14.874], [8.828, 10.424, 17.541], [5.819, 9.62, 14.938], [3.932, 1.196, 16.938], [9.387, 7.796, 14.702], [3.381, 0.166, 19.386], [6.072, 1.645, 15.435], [3.844, 8.46, 13.875], [2.181, 8.371, 18.204], [3.192, 3.995, 17.28], [1.234, 6.602, 17.132], [-0.266, 8.511, 18.504], [6.317, 0.107, 17.313], [2.669, 1.63, 12.745]]}, "notes_on_the_results": {"known_limit": "Where our DFT code holds a lanthanide's 4f shell in the core, it uses pslibrary's PAW files with an added f projector. That projector was set by agreement with VASP, so a repeat in VASP isn't wholly independent. "}, "run_times": ["melt and quench of 2 cells with the learned potential PET-MAD, 64 runs (174 atoms): 2,315 to 6,805 s each on 4 vCPUs (AMD EPYC, Intel Xeon).", "r²SCAN relaxation in our DFT code, 128 runs (174 atoms): 188 to 1,014 s each on 16 vCPUs (AMD EPYC, Intel Xeon).", "HSE06 single point in our DFT code, 4 runs (174 atoms): 614 to 946 s each on 16 vCPUs (AMD EPYC, Intel Xeon)."]}